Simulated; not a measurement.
{"formula": "CaPd4As2", "space_group": "P4_2/mnm", "property": "orbital make-up of the electronic states", "method": {"name": "r²SCAN, with Löwdin's projections of the states", "program": "our DFT code", "known_error": "In our tests on 61 crystals, our DFT code and VASP agreed within 0.05 eV on a centre and 1 point on a share nine times in ten, but another choice of orbitals often changes a share by 10 to 60% of itself, and typically moves a centre by 0.1 eV, or by 0.3 for an early metal's d and 0.7 for a metal's p."}, "notes": ["Our DFT code projects the states on free atoms' orbitals, made orthogonal by Löwdin's method, and our own script averages over energy, so counts and shares are approximate.", "A shell's centre is the mean energy of the middle 80% of its filled states, over all its element's atoms, and its marks are the means around their 10% and 90% points. Its count includes its share of the bonds, so a formally empty shell has one too.", "Energies are from the Fermi level, and states are counted down to −12 eV, or −17 for As 4s and As 4p. A shell may have gaps between its marks, so its centre is a mean and needn't be a level. Weight in a distant band can pull a mark far out, and the centre too.", "Densities of states are of both spins, and are converged to about 5%, except beside narrow peaks and in dips. Those at the Fermi level are averaged over about 0.1 eV, so beside a steep edge they take in its tail.", "The rest of the states lies in shells that aren't named, such as most elements' outer s, or in no orbital, as between the atoms. Most metals' empty p shells aren't projected on, so their neighbours' counts and shares take in part of that weight.", "The empty d shell of Ca is projected on for the shares, and not for the counts.", "The d shell of Ca is wide enough to take in part of the neighbours' states, so its weight at the Fermi level can be too high."], "structure": {"cell": {"a": 7.876, "c": 3.908}, "sites": [["Ca", "2a", 0, 0, 0], ["Pd", "8i", 0.1675, 0.5811, 0], ["As", "4f", 0.2765, 0.2765, 0]], "relaxed_in": "r²SCAN", "starting_structure": "a calculated one from the Alexandria database"}, "values": {"filled_shells": {"Pd 4d": {"electrons_per_atom": 9.2, "centre_eV": -3.21, "lower_mark_eV": -5.3, "upper_mark_eV": -1.4}, "As 4s": {"electrons_per_atom": 1.7, "centre_eV": -11.85, "lower_mark_eV": -12.6, "upper_mark_eV": -5.1}, "As 4p": {"electrons_per_atom": 3.8, "centre_eV": -4.2, "lower_mark_eV": -6.2, "upper_mark_eV": -0.7}}, "states_at_the_fermi_level_per_eV_per_atom": 0.47, "mean_states_per_eV_per_atom_in_ranges_from_the_fermi_level": {"−1.5 to 0 eV": 0.54, "−0.3 to 0 eV": 0.43, "0 to 0.3 eV": 0.54, "0 to 1.5 eV": 0.37}, "shares_at_the_fermi_level_percent": {"Pd 4d": 46, "As 4p": 36, "Ca 3d": 9, "As 4s": 2, "the rest": 7}, "states_at_the_fermi_level_per_eV_per_atom_of_its_element": {"Ca 3d": 0.3, "Pd 4d": 0.38, "As 4s": 0.03, "As 4p": 0.59}}, "ground_state": {"method": "r²SCAN", "program": "our DFT code", "energy_above_hull_meV_per_atom": 0, "magnetic_order": "none"}, "notes_on_the_results": {"notes": ["Within 1.5 eV of the Fermi level the density of states, per eV and atom and averaged over about 0.1 eV, is highest (0.94) at the lower end of that range. Within 1.5 eV of the Fermi level it is lowest (0.13) at +1.10 eV."]}, "run_times": {"this_property": ["Our DFT code, r²SCAN single point with density of states, 2 runs (14 atoms, 225 k-points, 1,377-point k-mesh for the density of states): 25 to 30 s each on 16 vCPUs (AMD EPYC).", "Of these, the runs added for the analysis of the shells (methods run: r²SCAN) used 8.0 vCPU-minutes.", "Of these, the runs added for the analysis of the Fermi level (methods run: r²SCAN) used 6.7 vCPU-minutes.", "A calculation may also rest on runs that weren't added for it."]}}